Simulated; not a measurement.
{"material": "amorphous SiO₂/largely crystalline HfO₂ with an oxide layer of Ba", "family": "dipole layers between amorphous silica and largely crystalline hafnia", "design": {"dopant": "Ba", "codopant": null, "share": 50}, "added_cations_1e14_per_cm2": {"Ba": 7.26}, "method": "Learned potentials made this structure. NEP89 quenched the two films, and PET-MAD relaxed them, and then, with every mass set to 25 u, melted the middle of the stack at 5000 K, held it at 3200 K for 4.5 ps, cooled it to 1400 K in 9 ps and then to 100 K, and relaxed it. r²SCAN at 500 eV (PAW, Γ point, dipole correction) then relaxed it for up to 12 steps, towards 0.12 eV/Å. Atoms tagged 0 stayed where the potentials put them, and those tagged 2 moved as one body. The undoped stacks' and crystalline oxides' values were calculated beforehand in the DFT code, with the same PAW files. A threshold shift is the vacuum step of a blank, which is the same stack with a layer of HfO₂, less this stack's.", "check_against_measurements": "This method missed its check: for six elements, differences between mean shifts were 0.32 V off, where 0.25 was allowed and predicting no change gives 0.44. That supports a large change's direction, and not its size. The other quantities are unchecked. No measured shift was compared for Ba.", "limits": "There is no silicon channel, gate metal or fixed charge, and the layer was put at the interface by hand. The potentials have no explicit long-range electrostatics. PET-MAD's energies favour large dipoles more than r²SCAN's do, so it probably exaggerates differences between layers. The slab's free faces can set its gap. The melt's height is fixed by an assumed volume for each oxide, which the added thickness mostly repeats.", "note": "This is one small glass. Its step scatters from glass to glass by 0.6 to 1.2 V, depending on the layer, so only the mean of many is a prediction. A state's shares are as the DFT code divides it among the atoms, and another division would give other shares.", "zero_of_the_shifts": "The blank only adds HfO₂ to HfO₂, which should shift nothing, yet its vacuum step lies 0.26 ± 0.05 V from that of the stack with no layer, for an unknown cause. So the zero of these shifts is unsure by about that much, and those from the blank were mostly more negative than the measured ones.", "threshold_shift_of_all_cells_V": {"mean": -1.329, "standard_error": 0.079, "cells": 126, "mean_from_the_stack_with_no_layer": -1.066}, "r2SCAN": {"vacuum_step_hafnia_less_silica_eV": 0.586, "slab_gap_eV": 2.774, "highest_filled_state_shares": {"O": 0.93, "Si": 0.0, "Hf": 0.05, "Ba": 0.02}, "lowest_empty_state_shares": {"O": 0.57, "Si": 0.4, "Hf": 0.0, "Ba": 0.03}, "threshold_shift_V": -1.876, "largest_force_left_eV_per_angstrom": 0.071, "dopants": {"Ba": {"effective_coordination_number": 5.31, "oxygen_bond_angstrom": 2.676, "share_of_its_oxygens_on_Si": 0.52, "share_of_its_oxygens_on_Hf": 0.48}}, "Si_O_Si_bridges": 43, "oxygens_on_one_Si": 9, "O_O_bonds": 0}, "structure_from_the_learned_potentials": {"cell_angstrom": [10.5, 10.5, 30.0], "elements": "O Si O Si O O O Si Si Si Si O O O O O O O Si O O O O O O O O Si Si O O O Si Si Si Si O O O O O Si O Si Si O O Si O O O Si Si Si O O Si O O O O O O O O O O Si Si O O Si O O O Hf Hf O O O O Hf Hf O O Hf O O O Hf Hf O Hf O O O O O O Hf Hf Hf O Hf Hf O O O O O O O O O Hf Hf Hf O O O O Hf Hf O O O Hf O O Hf O Hf Hf O Hf O O O O Hf O O O O Ba O Ba O O O Ba O O Ba Ba O Ba Ba Ba O", "tags": "0001110010001000011100110010001011000011000011100001111111001111101111101221112211222212211111211122221112111111111222212222221111212121221222221111111111111111", "positions_angstrom": [[5.39, 8.342, 5.952], [2.246, 3.444, 6.036], [2.34, 6.485, 8.02], [2.193, 10.339, 13.011], [8.888, 5.191, 10.822], [5.745, 9.692, 12.305], [1.194, 2.421, 5.319], [0.856, 8.887, 6.535], [9.023, 4.077, 12.04], [4.861, 2.137, 6.651], [2.404, 6.354, 6.391], [0.125, 1.775, 7.644], [9.786, 9.064, 10.394], [1.341, 10.381, 6.097], [5.27, 7.155, 8.268], [6.27, 3.005, 6.663], [5.158, 4.375, 8.511], [3.786, 3.026, 10.551], [2.946, 1.618, 10.799], [7.809, 4.307, 13.133], [3.773, 2.955, 5.744], [7.704, 4.504, 8.547], [7.699, 10.087, 13.898], [6.073, 4.615, 15.263], [3.962, 6.274, 6.023], [1.108, 8.76, 8.132], [0.815, 9.935, 12.223], [6.443, 4.4, 7.516], [5.823, 9.786, 6.566], [7.312, 9.922, 5.977], [7.797, 0.306, 10.533], [1.628, 7.661, 5.796], [7.168, 5.344, 14.239], [7.301, 1.754, 11.102], [0.986, 2.712, 8.624], [5.941, 8.342, 9.124], [6.418, 5.698, 6.524], [5.719, 9.681, 8.195], [3.959, 0.364, 10.489], [4.328, 6.808, 15.544], [4.353, 1.982, 8.202], [0.433, 1.247, 6.14], [5.031, 0.62, 6.093], [8.786, 10.09, 6.53], [0.435, 8.561, 11.467], [4.907, 8.382, 10.376], [3.234, 9.22, 12.372], [1.553, 7.498, 9.034], [9.752, 8.802, 6.267], [9.444, 0.815, 5.678], [1.853, 4.984, 5.701], [4.767, 5.627, 14.615], [9.43, 5.097, 9.283], [4.441, 9.566, 11.376], [2.533, 1.369, 12.359], [3.572, 4.729, 14.014], [6.277, 0.22, 13.491], [6.293, 2.446, 10.034], [0.121, 3.906, 9.271], [8.699, 10.322, 8.145], [7.491, 8.355, 9.592], [8.294, 6.31, 14.788], [5.926, 6.156, 13.454], [10.414, 6.433, 9.044], [1.657, 1.809, 9.818], [2.088, 3.343, 7.635], [1.753, 7.894, 10.551], [8.506, 9.685, 9.618], [4.923, 2.984, 9.358], [8.635, 2.636, 11.347], [6.583, 1.577, 12.543], [5.295, 6.881, 6.666], [5.228, 0.572, 14.619], [7.692, 0.616, 24.677], [7.364, 9.366, 22.864], [4.856, 5.7, 20.445], [7.587, 0.563, 18.675], [0.673, 7.649, 20.919], [10.133, 0.621, 24.626], [4.836, 9.372, 22.668], [3.864, 3.798, 19.799], [1.993, 4.339, 19.288], [1.002, 4.116, 23.153], [2.442, 4.115, 24.679], [4.883, 7.62, 24.626], [8.838, 5.866, 24.253], [0.877, 4.217, 21.017], [7.692, 4.116, 24.681], [2.115, 2.366, 22.865], [9.905, 2.352, 20.527], [7.286, 7.682, 19.403], [9.486, 3.805, 16.426], [0.208, 2.549, 17.29], [1.759, 3.92, 17.276], [2.442, 0.615, 24.679], [0.616, 5.836, 18.923], [6.112, 0.581, 21.087], [0.756, 0.547, 21.059], [7.364, 2.367, 22.866], [3.587, 5.865, 24.254], [3.588, 9.364, 24.252], [6.252, 4.117, 23.154], [8.867, 4.07, 20.436], [9.736, 5.874, 20.471], [9.804, 9.404, 20.569], [2.114, 9.366, 22.864], [5.917, 6.185, 18.897], [5.746, 7.657, 20.983], [9.173, 2.057, 18.576], [7.908, 0.518, 16.805], [1.111, 2.372, 19.279], [6.047, 4.134, 21.054], [2.56, 0.834, 17.511], [1.584, 7.775, 17.111], [5.151, 2.352, 20.488], [1.001, 0.616, 23.153], [8.838, 2.366, 24.254], [10.133, 4.121, 24.623], [10.087, 2.373, 22.669], [6.186, 2.056, 18.838], [7.693, 7.616, 24.678], [1.002, 7.616, 23.151], [8.838, 9.366, 24.253], [2.442, 7.614, 24.677], [10.086, 9.375, 22.667], [10.086, 5.875, 22.667], [4.851, 9.569, 20.527], [0.645, 9.496, 18.994], [8.731, 0.645, 20.579], [1.721, 7.645, 19.055], [2.114, 5.864, 22.864], [2.09, 0.445, 19.332], [6.252, 7.616, 23.153], [3.054, 6.193, 19.696], [6.251, 0.615, 23.152], [8.596, 6.322, 18.781], [7.365, 5.865, 22.867], [10.133, 7.621, 24.624], [3.21, 9.041, 19.44], [3.587, 2.365, 24.255], [4.837, 2.372, 22.67], [4.882, 4.12, 24.626], [4.883, 0.618, 24.625], [4.836, 5.875, 22.669], [0.354, 5.814, 15.952], [8.597, 9.182, 18.833], [3.918, 9.097, 16.343], [3.707, 0.874, 20.426], [10.434, 4.062, 12.754], [0.2, 1.32, 15.831], [7.889, 7.9, 12.642], [0.037, 7.389, 12.438], [2.242, 10.32, 14.567], [10.043, 9.498, 16.473], [7.395, 4.228, 17.945], [6.055, 9.424, 18.928], [3.298, 2.171, 15.41], [8.539, 1.982, 14.727], [1.958, 5.316, 12.129], [8.565, 7.653, 20.962]]}, "structure_after_r2SCAN": {"cell_angstrom": [10.5, 10.5, 30.0], "elements": "O Si O Si O O O Si Si Si Si O O O O O O O Si O O O O O O O O Si Si O O O Si Si Si Si O O O O O Si O Si Si O O Si O O O Si Si Si O O Si O O O O O O O O O O Si Si O O Si O O O Hf Hf O O O O Hf Hf O O Hf O O O Hf Hf O Hf O O O O O O Hf Hf Hf O Hf Hf O O O O O O O O O Hf Hf Hf O O O O Hf Hf O O O Hf O O Hf O Hf Hf O Hf O O O O Hf O O O O Ba O Ba O O O Ba O O Ba Ba O Ba Ba Ba O", "tags": "0001110010001000011100110010001011000011000011100001111111001111101111101221112211222212211111211122221112111111111222212222221111212121221222221111111111111111", "positions_angstrom": [[5.39, 8.342, 5.952], [2.246, 3.444, 6.036], [2.34, 6.485, 8.02], [2.187, 10.389, 12.998], [8.899, 5.275, 10.775], [5.731, 9.868, 12.285], [1.194, 2.421, 5.319], [0.856, 8.887, 6.535], [9.061, 4.163, 11.983], [4.861, 2.137, 6.651], [2.404, 6.354, 6.391], [0.125, 1.775, 7.644], [9.794, 9.097, 10.351], [1.341, 10.381, 6.097], [5.27, 7.155, 8.268], [6.27, 3.005, 6.663], [5.158, 4.375, 8.511], [3.817, 3.018, 10.547], [2.943, 1.642, 10.798], [7.907, 4.463, 13.113], [3.773, 2.955, 5.744], [7.704, 4.504, 8.547], [7.637, 10.388, 13.914], [6.207, 4.849, 15.242], [3.962, 6.274, 6.023], [1.108, 8.76, 8.132], [0.86, 10.037, 12.103], [6.443, 4.4, 7.516], [5.823, 9.786, 6.566], [7.312, 9.922, 5.977], [7.83, 0.351, 10.562], [1.628, 7.661, 5.796], [7.263, 5.54, 14.168], [7.311, 1.827, 11.073], [0.986, 2.712, 8.624], [5.941, 8.342, 9.124], [6.418, 5.698, 6.524], [5.719, 9.681, 8.195], [3.893, 0.353, 10.453], [4.514, 7.077, 15.458], [4.353, 1.982, 8.202], [0.433, 1.247, 6.14], [5.031, 0.62, 6.093], [8.786, 10.09, 6.53], [0.442, 8.636, 11.429], [4.926, 8.421, 10.391], [3.249, 9.257, 12.409], [1.553, 7.498, 9.034], [9.752, 8.802, 6.267], [9.444, 0.815, 5.678], [1.853, 4.984, 5.701], [4.893, 5.828, 14.589], [9.468, 5.121, 9.269], [4.437, 9.613, 11.382], [2.574, 1.411, 12.37], [3.709, 4.893, 14.044], [6.209, 0.453, 13.467], [6.326, 2.43, 9.935], [0.121, 3.906, 9.271], [8.699, 10.322, 8.145], [7.489, 8.387, 9.586], [8.337, 6.57, 14.702], [6.012, 6.306, 13.363], [10.441, 6.455, 8.998], [1.656, 1.828, 9.818], [2.088, 3.343, 7.635], [1.745, 7.92, 10.543], [8.495, 9.72, 9.626], [4.932, 2.98, 9.353], [8.622, 2.73, 11.304], [6.508, 1.769, 12.473], [5.295, 6.881, 6.666], [5.088, 0.759, 14.536], [7.819, 1.144, 24.674], [7.491, 9.894, 22.86], [5.017, 6.232, 20.456], [7.778, 1.02, 18.642], [0.813, 8.17, 20.962], [10.26, 1.149, 24.623], [4.962, 9.9, 22.664], [4.048, 4.332, 19.726], [2.148, 4.865, 19.299], [1.128, 4.644, 23.149], [2.568, 4.643, 24.676], [5.009, 8.149, 24.622], [8.964, 6.394, 24.249], [1.004, 4.748, 21.012], [7.819, 4.644, 24.678], [2.241, 2.894, 22.861], [10.066, 2.843, 20.514], [7.444, 8.18, 19.372], [9.483, 4.264, 16.484], [0.351, 3.106, 17.24], [1.796, 4.527, 17.295], [2.569, 1.143, 24.675], [0.772, 6.395, 18.978], [6.244, 1.102, 21.084], [0.906, 1.083, 21.041], [7.491, 2.895, 22.862], [3.713, 6.393, 24.25], [3.714, 9.892, 24.249], [6.378, 4.646, 23.15], [9.022, 4.562, 20.346], [9.882, 6.366, 20.488], [9.925, 9.897, 20.59], [2.241, 9.894, 22.861], [6.036, 6.725, 18.868], [5.914, 8.181, 20.968], [9.405, 2.436, 18.548], [8.102, 0.951, 16.767], [1.291, 2.918, 19.272], [6.202, 4.663, 21.031], [2.343, 1.223, 17.422], [1.856, 8.272, 17.198], [5.311, 2.876, 20.476], [1.127, 1.144, 23.15], [8.965, 2.895, 24.251], [10.26, 4.649, 24.619], [10.214, 2.901, 22.665], [6.364, 2.51, 18.842], [7.819, 8.144, 24.675], [1.128, 8.144, 23.147], [8.964, 9.894, 24.25], [2.568, 8.143, 24.673], [10.212, 9.903, 22.664], [10.212, 6.403, 22.664], [5.022, 10.097, 20.518], [0.796, 9.974, 19.054], [8.871, 1.145, 20.591], [1.912, 8.173, 19.155], [2.241, 6.393, 22.861], [2.192, 0.969, 19.348], [6.378, 8.144, 23.149], [3.197, 6.708, 19.789], [6.378, 1.144, 23.149], [8.762, 6.824, 18.694], [7.491, 6.393, 22.863], [10.26, 8.149, 24.62], [3.374, 9.585, 19.443], [3.714, 2.893, 24.251], [4.963, 2.9, 22.667], [5.009, 4.648, 24.622], [5.009, 1.146, 24.621], [4.962, 6.403, 22.666], [-0.015, 6.517, 16.47], [8.765, 9.67, 18.84], [4.151, 9.322, 16.426], [3.879, 1.42, 20.304], [10.5, 4.094, 12.616], [0.465, 2.081, 15.601], [7.903, 8.201, 12.746], [0.023, 7.537, 12.467], [2.096, 10.367, 14.554], [10.666, 10.202, 16.5], [7.427, 4.689, 17.997], [6.208, 9.917, 18.899], [3.132, 2.424, 15.209], [8.593, 2.294, 14.75], [1.908, 5.597, 12.435], [8.702, 8.119, 20.939]]}, "run_times": ["melt and quench of 2 cells with the learned potential PET-MAD, 64 runs (160 atoms): 2,282 to 7,462 s each on 4 vCPUs (AMD EPYC, Intel Xeon).", "r²SCAN relaxation, 126 runs (160 atoms): 100 to 864 s each on 16 vCPUs (AMD EPYC, Intel Xeon).", "HSE06 single point, 4 runs (160 atoms): 441 to 710 s each on 16 vCPUs (AMD EPYC, Intel Xeon)."]}